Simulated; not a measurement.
{"formula": "BaSnO3", "space_group": "P2_1/c", "property": "Bader charges", "method": {"name": "r²SCAN, with Bader's analysis of the density", "program": "our DFT code", "known_error": "In our tests on over 100 crystals, our DFT code's and VASP's mean charges of an element differed by 0.01 e in the median, and by about 0.3 e at most, in perchlorates, where our DFT code's match a calculation with all the electrons."}, "notes": ["A Bader charge is not an oxidation state: in a salt it's usually smaller, and in an alloy it also counts how the atoms share the space.", "Our own script averages the atoms' charges, and gives any maximum of the density on a bond between two like atoms of a non-metal or metalloid to those atoms.", "The values leave out spin–orbit coupling.", "The remaining notes are on the crystal's structure and ground state.", "The gap in r²SCAN is typically 20 to 30% too narrow, by our tests."], "values": {"mean_charges_e": {"Ba": 1.57, "Sn": 2.49, "O": -1.35}, "mean_basin_volumes_Å3": {"Ba": 22.7, "Sn": 10.6, "O": 14.1}}, "structure": {"cell": {"a": 7.076, "b": 5.537, "c": 7.797, "beta": 97.66}, "sites": [["Ba", "4e", 0.1207, 0.2304, 0.1743], ["Sn", "4e", 0.4173, 0.7428, 0.5722], ["O", "4e", 0.1456, 0.6876, 0.0939], ["O", "4e", 0.3254, 0.0788, 0.9463], ["O", "4e", 0.4466, 0.5674, 0.8327]], "relaxed_in": "r²SCAN", "starting_structure": "a calculated one from the Alexandria database"}, "ground_state": {"method": "r²SCAN", "program": "our DFT code", "energy_above_hull_meV_per_atom": 118, "magnetic_order": "none"}, "notes_on_the_results": {"notes": ["The remaining notes are on the crystal's structure and ground state.", "The crystal lies 118 meV per atom above another structure of this formula, a measured one (COD 1538370) in space group Pm-3m."]}, "run_times": {"this_property": ["Our DFT code, r²SCAN single point with Bader charges (20 atoms, 144 k-points): 13 s on 16 vCPUs (AMD EPYC)."]}}